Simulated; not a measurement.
{"formula": "Bi2MoO6", "space_group": "Pbca", "property": "dielectric response", "method": {"name": "r²SCAN perturbation theory, at 0 K", "program": "dft", "known_error": "In our tests of r²SCAN on salts of Pb or Bi, without spin–orbit coupling, no electronic permittivity under 10 was compared with a measurement."}, "notes": ["The indices and the reflectance, at normal incidence, hold well below the gap and above the vibrations, and the polarisability is by Clausius and Mossotti's relation. A single permittivity is a mean over directions, and the single index and the reflectance follow from the mean electronic permittivity. The principal indices are listed lowest first, and the birefringence is their spread.", "Tensors have x along a and y in the plane of a and b, and a Born tensor is that of the atom at its site's listed position, with a row for each direction of the field. An element's sites are numbered in the structure's order.", "The listed frequencies are harmonic, at Γ and transverse, with each degenerate set given once, and a negative one is imaginary. Stability away from Γ wasn't calculated.", "The remaining notes are on the crystal's structure and ground state.", "A real form can lie above another if it is made at high pressure or temperature. DFT can also misrank two forms, as r²SCAN puts rutile above anatase, and hcp Co above bcc."], "caution": "Some of these results are doubtful; see the notes after them.", "values": {"static_permittivity": null, "electronic_permittivity": 7.98, "ionic_permittivity": null, "refractive_index": 2.83, "principal_refractive_indices": [2.669, 2.881, 2.921], "birefringence": 0.251, "reflectance_below_the_gap": 0.228, "electronic_polarisability_Å3_per_formula_unit": 20.0, "static_permittivity_tensor": null, "electronic_permittivity_tensor": [[8.3, 0, 0], [0, 7.13, 0], [0, 0, 8.53]], "born_charges_e": [{"site": "Bi", "mean": 4.91, "tensor": [[4.73, 0, 0.12], [-0.26, 5.01, 0.99], [0.1, 0.64, 4.99]]}, {"site": "Mo", "mean": 11.44, "tensor": [[12.59, -0.21, 1.22], [-0.04, 8.76, 0.68], [-1.38, 0.19, 12.98]]}, {"site": "O1", "mean": -3.45, "tensor": [[-2.51, -0.2, -0.31], [-0.42, -4.89, 1.27], [0.01, 1.34, -2.94]]}, {"site": "O2", "mean": -4.13, "tensor": [[-5.54, 0.08, -3.69], [0.12, -1.33, -0.07], [-3.46, -0.06, -5.51]]}, {"site": "O3", "mean": -3.05, "tensor": [[-2.97, 0.12, -0.16], [0.14, -3.16, -0.07], [0.29, -0.21, -3.03]]}], "infrared_active_frequencies_cm-1": [-365, -362, -349, 26, 31, 52, 65, 78, 83, 86, 107, 119, 141, 156, 161, 175, 176, 202, 227, 234, 241, 255, 268, 292, 311, 331, 349, 357, 374, 375, 375, 421, 445, 450, 487, 488, 493, 507, 526, 597, 676, 761], "permittivity_that_each_adds": null, "other_optical_frequencies_cm-1": [-346, 17, 23, 37, 41, 56, 62, 68, 70, 71, 73, 98, 105, 106, 107, 109, 111, 133, 161, 163, 169, 170, 179, 181, 198, 216, 252, 255, 259, 262, 285, 301, 310, 322, 334, 334, 339, 355, 376, 405, 406, 407, 411, 425, 429, 430, 432, 434, 484, 485, 489, 524, 527, 528, 546, 575, 585, 591, 604, 728, 728, 906, 906], "highest_polar_longitudinal_frequency_cm-1": 762}, "measured": ["Measured on Bi2MoO6 (gamma, Pca21): highest zone-centre phonon 853 cm⁻¹ (powder, Raman)."], "structure": {"cell": {"a": 5.352, "b": 16.7, "c": 5.354}, "sites": [["Bi", "8c", 0.033, 0.1725, 0.4792], ["Mo", "4a", 0, 0, 0], ["O", "8c", 0.0112, 0.61, 0.4302], ["O", "8c", 0.2143, 0.5166, 0.7861], ["O", "8c", 0.2284, 0.7502, 0.7439]], "relaxed_in": "r²SCAN", "starting_structure": "a calculated one from the Materials Project"}, "ground_state": {"method": "r²SCAN", "program": "dft", "energy_above_hull_meV_per_atom": 57, "magnetic_order": "none"}, "notes_on_the_results": {"notes": ["The least direct gap is only 0.69 eV in r²SCAN, whose gaps are usually too narrow, and spin–orbit coupling is left out, so the electronic permittivity and the figures that follow from it may be far off.", "The static permittivity is too unsure to count as a result. A vibration at Γ is imaginary, at 365i cm⁻¹, so in r²SCAN the crystal would distort, unless zero-point motion or heat holds it. The ions' response holds only at a minimum. Moving the atoms along the vibration at 365i cm⁻¹ would lower the space group to Pca2_1. From the electrons and the real vibrations alone, the static permittivity would be 95.1 along a, 216 along b and 74.1 along c, with a mean of 128. That leaves out a polar vibration that came out imaginary or at zero, so a real crystal's value may be far higher for a field along that vibration's dipole.", "The lowest optical vibration's kinetic energy is 61% O and 39% Mo, and the highest one's 100% O.", "By site, the lowest vibration's kinetic energy is 39% Mo, 38% O2 and 22% O1.", "The structure's symmetry forbids piezoelectricity.", "The remaining notes are on the crystal's structure and ground state.", "The crystal lies 57 meV per atom above another structure of this formula, a measured one (COD 9011351) in space group Pca2_1.", "The ground state's band edges weren't searched for again with spin–orbit coupling, so its gap with that may be too wide.", "In r²SCAN, a gap as narrow as this crystal's is often half the real one, or less."]}, "run_times": {"this_property": ["r²SCAN DFPT Γ-point phonons, permittivity and Born charges with their ground state (36 atoms, 100 k-points, further k-points of its own for the field's response): 9.1 min on 16 vCPUs (Intel Xeon)."]}}